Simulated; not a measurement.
{"formula": "SnS", "space_group": "Pnma", "property": "point defect", "of": {"defect": "F on S's site"}, "method": {"name": "DD-RSH-CAM supercell at one k-point, with the atoms held where r²SCAN+rVV10 left them after a search in PBEsol, and corrected for its size", "program": "VASP 6.6.1, with our DFT code for the band gap and the permittivities, and pydefect 0.10.1 for the correction", "known_error": "Seventeen donors' levels were 0.19 eV from measured ones on average, but the six deeper than 0.1 eV were 0.4 off and the worst 1.7."}, "notes": ["Charges from +1 to −1 were calculated, in a supercell of 48 atoms whose images lie 9.7 Å apart. There, at one mean-value k-point, away from Γ, VASP relaxed nine defect structures with PBEsol, and then, with r²SCAN+rVV10, the best at each charge that the defect held. A relaxation stops, often at its first step in the second functional, once it is predicted to gain under 4 meV more in the first or 8 meV in the second, and that gain is counted. One that runs out of steps may have up to 50 meV left. The size correction (after Kumagai and Oba) uses a static permittivity of 23 to 33 by axis.", "A DX centre isn't ruled out, since the search has missed that deep state of charge −1 in other such donors. Only the nearest neighbours are listed, so longer bonds may be left out.", "A shallow level's depth isn't the hybrid's own, since the model takes its mass and permittivity from the study in r²SCAN."], "caution": "The crystal's structure or ground state is in some doubt; see the notes after the results.", "values": {"host_band_gap_eV": 1.08, "stable_charges": [1, 0], "further_charges_may_be_stable": true, "transition_levels": [{"charges": "+1/0", "above_valence_band_eV": 1.08, "below_conduction_band_eV": 0.0, "kind": "shallow donor"}]}, "structure": {"cell": {"a": 11.176, "b": 3.956, "c": 4.444}, "sites": [["Sn", "4c", 0.1186, 0.25, 0.1289], ["S", "4c", 0.3501, 0.25, 0.0154]], "relaxed_in": "r²SCAN+rVV10", "starting_structure": "a measured one from the Crystallography Open Database"}, "ground_state": {"method": "r²SCAN+rVV10", "program": "our DFT code", "energy_above_hull_meV_per_atom": 0, "magnetic_order": "none"}, "notes_on_the_results": {"notes": ["VASP then ran DD-RSH-CAM on three of the defect's structures and on the perfect cell, with the atoms held. Those are the states that were stable in r²SCAN or might become so, and the hybrid hasn't tested any other charge. The valence-band top is the perfect cell's highest level, moved by r²SCAN's step from its k-point to the true top, and the gap of 1.1 eV is DD-RSH-CAM's by our DFT code. These values leave out spin–orbit coupling, which narrows the ground state's gap by 0.02 eV. DD-RSH-CAM's share of exact exchange falls from 100% at short range to 8% at long range, which is the inverse of the crystal's electronic permittivity, and is half way between at 0.4 Å.", "As the Fermi level rises through the gap, the defect's charge goes from +1 to 0. (+1/0) is shallow: no deeper state of its electron was found, and a hydrogen-like model with a calculated band mass of 0.25 free-electron masses binds it by under 0.01 eV. No negative state was found to be stable in the gap (though the crossing (+1/−1) lies only 0.02 eV inside the conduction band).", "Counting from the valence-band top, the study from r²SCAN+rVV10's energies, in HSE06's gap of 1.2 eV, has (+1/−1) at 1.00 eV. That puts (+1/−1) 0.18 eV below HSE06's conduction-band bottom.", "At a charge of +1, it has 2 Sn at 2.23 to 2.28 Å, where S had 3 Sn at 2.64 Å, and lies 0.7 Å off the site.", "The remaining notes are on the crystal's structure and ground state.", "At its size, the gap in r²SCAN+rVV10 is typically 20 to 40% too narrow, by our tests, and can be under half the real one."]}, "run_times": {"this_property": ["Our DFT code, r²SCAN DFPT permittivity and Born charges with their ground state (8 atoms, 120 k-points, 360-point k-mesh for the density and further k-points of its own for the field's response): 61 s on 16 vCPUs (AMD EPYC).", "Our DFT code, RPA@r²SCAN dielectric matrix at one q-point with its ground state (8 atoms, 4 k-points, 820 empty bands, 150 eV screening cutoff): 17 s on 16 vCPUs (AMD EPYC).", "Our DFT code, DD-RSH-CAM single point (8 atoms, 72 k-points): 44 s on 16 vCPUs (AMD EPYC).", "Our DFT code, DD-RSH-CAM's screened stand-in single point with band energies (8 atoms, 72 k-points, bands at 8 k-points): 2.0 min on 16 vCPUs (AMD EPYC).", "Our DFT code, r²SCAN single point, 2 runs (8 atoms): 4 s (50 k-points) and 9 s (210 k-points) on 4 vCPUs (Intel Xeon 6975P-C).", "Our DFT code, r²SCAN single point with band energies, 5 runs (8 atoms): from 5 s (50 k-points, bands at 6 k-points) to 11 s (50 k-points, bands at 35 k-points) on 4 vCPUs, summing to 38 s.", "Our DFT code, HSE06 single point with band energies (8 atoms, 72 k-points, bands at 8 k-points): 2.0 min on 16 vCPUs (AMD EPYC).", "Our DFT code, r²SCAN DFPT Γ-point phonons, permittivity and Born charges with their ground state (8 atoms, 120 k-points, 360-point k-mesh for the density and further k-points of its own for the field's response): 6.5 min on 4 vCPUs (Intel Xeon Platinum 8488C).", "pydefect, finite-size charge corrections, 10 runs: 2 to 3 s each on 4 vCPUs, summing to 23 s.", "Its runs, timed or not, include those on the perfect crystal, and the semilocal search for the defect's structures."]}}